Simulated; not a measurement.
{"title": "On amorphous AlOF, one Al atom takes 2 Br in exchange for the surface's halide", "sort": "ligand exchange", "process": "A model of a step in thermal atomic layer etching. Materials and reagents are varied systematically, so this pair needn't be a known or workable etch.", "surface": "amorphous AlOF. The reacting atom is one of the top Al atoms, chosen for its bonds to F. As prepared it has 4 F and 2 O as neighbours, of which 1 F is terminal. But the starting surface here is a rebuilt form that a search found, 0.21 eV below the prepared one in r²SCAN+rVV10, in which the Al atom has 4 F and 2 O as neighbours. An O and an F have also traded sites about 5 Å from that atom, which gives 0.05 eV of that gain.", "notation": "Each energy is that of its equation's right side less the left, so it's negative where energy is released. What isn't in square brackets is a gas.", "series": [{"series": "On fluorides and fluorinated surfaces, a metal atom takes 2 Br in exchange for the surface's halide", "what_changes": "the surface", "here": "amorphous AlOF"}, {"series": "On amorphous AlOF, one Al atom takes 2 of an anionic ligand in exchange for the surface's halide", "what_changes": "the ligand", "here": "Br"}, {"series": "On amorphous AlOF, one Al atom takes one Br after another", "what_changes": "their number", "here": 2}], "method": {"slab": "The slab is the lowest of 16 melts that were quenched within about 25 ps by the learned potential PET-MAD with D3(BJ). Both its sides were relaxed in r²SCAN+rVV10 before its lowest atoms were held. For this record DFT relaxed all but the 50 held atoms of the slab's 108 (Al₃₆O₃₆F₃₆), in a periodic cell of 11.80 by 11.80 Å at 90° (1.39 nm²) that is 30 Å high.", "dft": "Plane-wave PAW DFT in our DFT code, with a cutoff of 570 eV (around which the plane waves fade out), the Γ point alone, Gaussian smearing of 0.02 eV and a dipole correction. Each gas is one molecule in a box, at the same cutoff. Structures were converged on r²SCAN+rVV10's own forces, to 0.03 eV/Å unless a doubt says otherwise, by our optimiser, in which a learned potential only chooses the next point. Each energy is then a single point with a search for lower electronic states, magnetic ones included. The values in HSE06-D3(BJ), rev-vdW-DF2, RPBE and ωB97M-V are such single points on r²SCAN+rVV10's structures, and not those methods' own minima or saddles. RPBE has no dispersion term, so can put a state that dispersion binds, as it does a large adsorbed molecule, far too high.", "search": "Each changed surface was searched with the potential PET-MAD-S 1.6, learned from r²SCAN without spin, with D3(BJ) added, in 432 to 672 relaxations from random starts, short hot dynamics, ligands placed anew and hops of anions. Only forms in which every ligand is whole and bonded to the reacting atom, and no other metal atom has moved by over 1.6 Å, were counted. Those counts include a deeper search, from new starts and with more moves of anions, for the starting surface, the surface with 1 Br on its Al atom and 1 F fewer, the surface with 2 Br on its Al atom and 2 F fewer and the surface without its Al atom and 3 F. The prepared surface stays the start unless DFT puts another form over 0.1 eV lower. A further search began from a form of the state before that DFT had relaxed. The vacancy was also searched without the limit on moves. More starts were then made from these states' forms and their relatives' (with other ligands, or more or fewer, on this slab or a like one), and most were first relaxed and ranked with a second learned potential. Such a start led DFT to the given form of [the starting surface], [the surface with 2 Br on its Al atom and 2 F fewer], [the surface without its Al atom and 3 F] and [the surface without its Al atom and 3 F, with its other metal atoms free to change sites]. This record's counts and times leave out that ranking, and the starts that weren't kept. Molecules' shapes and spins were searched with the learned potential OrbMol-v2. DFT relaxed the lowest one or few of each, and its own lowest is given. A lower form may exist."}, "known_errors": ["This sort missed our check against the temperatures at which chlorosilanes and TiCl₄ begin to etch fluoride powders, which tests only an order. Over 17 cases, the energy of an atom's whole removal from one flat face in r²SCAN+rVV10 put 28 of 38 like pairs (74%) in the measured order, where the mark was 75% and chance gives 50%. Those cases rest on seven slabs, and no other ligand or sort of surface was tested.", "A search with twice the effort and another seed led DFT to a form of one of the changed surfaces over 0.1 eV lower in 11 of 46 repeated cases (by up to 1.33 eV). Those repeats were made without any deeper search. On halides, slabs with 1.5 to 2.1 times the atoms changed 12 cases' energies by 0.076 eV on average (2.1% of their mean size), and by at most 0.22. VASP, on the same structures and where it found the same total moments, changed 26 cases' energies by 0.035 eV on average (1.3% of their mean size), and by at most 0.18. A finer k-mesh changed 24 cases' energies by 0.007 eV on average (0.2% of their mean size), and by at most 0.08.", "With two or more ligands on the atom, one search alone can miss a far lower form. ", "Molecules and crystals passed our check of the changes between like cases, against measured or tabulated enthalpies, which include the vibrations that these energies lack. r²SCAN+rVV10's mean errors, with their shares of the enthalpies' mean size, were 0.17 eV (5%) for 19 sublimations of halides, 0.10 eV (9%) for 13 gaseous dimers and adducts, 0.31 eV (33%) for 9 gas reactions that each exchange two to four F for Cl (half of it from InF₃ alone) and 0.33 eV (35%) for 4 reactions that form gaseous acetylacetonates. In the first two groups its values mostly lie above the enthalpies. On r²SCAN+rVV10's structures the four shares were 4, 8, 50 and 52% in HSE06-D3(BJ); 11, 10, 39 and 46% in rev-vdW-DF2; 43, 42, 41 and 53% in RPBE; 4, 5, 35 and 24% in ωB97M-V.", "Energies are electronic ones, extrapolated to no smearing, with no zero-point, thermal or entropy terms and no spin–orbit coupling. They hold for this slab and coverage, and the slab's size wasn't varied for this case.", "These are differences between minima. No barrier was calculated, nor any decomposition of the ligands, and each gas is the one written molecule, though some would condense or form larger ones."], "doubts": ["An amorphous surface has many unlike sites, and this is one site of one small model."], "values": [{"quantity": "energy to take up the last ligand from its acid", "definition": "[the surface with 1 Br on its Al atom and 1 F fewer] + HBr → [the surface with 2 Br on its Al atom and 2 F fewer] + HF", "eV": {"r²SCAN+rVV10": 0.47, "HSE06-D3(BJ)": 0.24, "rev-vdW-DF2": 0.44, "RPBE": 0.69, "ωB97M-V": 0.34}, "agreement": "The 4 methods with dispersion agree on the sign, and span 0.23 eV, or 49% of r²SCAN+rVV10's value. RPBE, without dispersion, has the same sign as r²SCAN+rVV10."}, {"quantity": "energy for the atom to leave with its ligands", "definition": "[the surface with 2 Br on its Al atom and 2 F fewer] → [the surface without its Al atom and 3 F] + AlFBr₂", "eV": {"r²SCAN+rVV10": 5.27, "HSE06-D3(BJ)": 5.16, "rev-vdW-DF2": 4.31, "RPBE": 2.04, "ωB97M-V": 5.25}, "agreement": "The 4 methods with dispersion agree on the sign, and span 0.96 eV, or 18% of r²SCAN+rVV10's value. RPBE, without dispersion, has the same sign as r²SCAN+rVV10."}, {"quantity": "energy for the atom to leave as its plain halide", "definition": "[the starting surface] → [the surface without its Al atom and 3 F] + AlF₃", "eV": {"r²SCAN+rVV10": 5.57, "HSE06-D3(BJ)": 5.24, "rev-vdW-DF2": 4.59, "RPBE": 2.79, "ωB97M-V": 5.41}, "agreement": "The 4 methods with dispersion agree on the sign, and span 0.98 eV, or 18% of r²SCAN+rVV10's value. RPBE, without dispersion, has the same sign as r²SCAN+rVV10."}, {"quantity": "energy of the whole removal from this site", "definition": "[the starting surface] + 2 HBr → [the surface without its Al atom and 3 F] + AlFBr₂ + 2 HF", "eV": {"r²SCAN+rVV10": 6.01, "HSE06-D3(BJ)": 5.51, "rev-vdW-DF2": 5.08, "RPBE": 3.18, "ωB97M-V": 5.84}, "agreement": "The 4 methods with dispersion agree on the sign, and span 0.93 eV, or 15% of r²SCAN+rVV10's value. RPBE, without dispersion, has the same sign as r²SCAN+rVV10."}, {"quantity": "energy of the vacancy's healing", "definition": "[the surface without its Al atom and 3 F] → [the surface without its Al atom and 3 F, with its other metal atoms free to change sites]", "eV": {"HSE06-D3(BJ)": -0.72, "rev-vdW-DF2": -0.57, "RPBE": -0.14, "ωB97M-V": -0.73}}, {"quantity": "dimerisation energy of the product", "definition": "2 AlFBr₂ → (AlFBr₂)₂", "eV": {"r²SCAN+rVV10": -2.03, "HSE06-D3(BJ)": -1.92, "rev-vdW-DF2": -1.73, "RPBE": -1.34, "ωB97M-V": -1.95}, "agreement": "The 4 methods with dispersion agree on the sign, and span 0.30 eV, or 15% of r²SCAN+rVV10's value. RPBE, without dispersion, has the same sign as r²SCAN+rVV10."}, {"quantity": "energy to take up the last ligand from another reagent", "definition": "[the surface with 1 Br on its Al atom and 1 F fewer] + SiBr₄ → [the surface with 2 Br on its Al atom and 2 F fewer] + SiFBr₃", "eV": {"r²SCAN+rVV10": -0.08, "HSE06-D3(BJ)": -0.17, "rev-vdW-DF2": -0.04, "RPBE": 0.23, "ωB97M-V": -0.2}, "agreement": "The 4 methods with dispersion agree on the sign, and span 0.16 eV. RPBE, without dispersion, has the opposite sign to r²SCAN+rVV10."}, {"quantity": "energy of the whole removal from this site by that reagent", "definition": "[the starting surface] + 2 SiBr₄ → [the surface without its Al atom and 3 F] + AlFBr₂ + 2 SiFBr₃", "eV": {"r²SCAN+rVV10": 4.91, "HSE06-D3(BJ)": 4.7, "rev-vdW-DF2": 4.12, "RPBE": 2.27, "ωB97M-V": 4.77}, "agreement": "The 4 methods with dispersion agree on the sign, and span 0.79 eV, or 16% of r²SCAN+rVV10's value. RPBE, without dispersion, has the same sign as r²SCAN+rVV10."}], "notes": ["With 1 Br, 1 of the surface's own O has changed site. That state's energy includes this, on which the methods can differ much.", "In the search for the surface with 2 Br on its Al atom and 2 F fewer, the learned potential met a form 0.21 eV below the given one, in which a ligand was no longer bonded to the reacting atom, and which DFT didn't calculate. That form was passed over, so the state may be metastable.", "With 2 Br, a ligand is mainly bonded to a neighbouring Al atom.", "Around the vacancy, 1 of the surface's own O has changed site. That state's energy includes this, on which the methods can differ much.", "The energies of leaving and removal are to the vacancy at the atom's own site. Adding the energy of healing gives them once its neighbours have moved."], "states": {"about": "All of these are r²SCAN+rVV10's, unless a key names another method. An atom's number is its place in the cell, and a bonded neighbour is any atom within about 1.3 times the sum of the covalent radii. A slab's gap and edges are those of the whole thin slab at its k-points, surface states and underside included, so they aren't the material's own. Where a molecule has no bound empty level, its LUMO is a state of its box. The dipole is the whole cell's, and is positive where its positive end is on top. Numbers differ from state to state. Positions are those of the reacting atom, its ligands and their bonded neighbours, or of the atoms around a vacancy, with the vacuum along +z.", "each": [{"state": "the starting surface", "formula": "Al₃₆O₃₆F₃₆", "other_starts_relaxed_by_dft_lie_higher_by_eV": [0.05, 0.17, 0.21], "bonded_neighbours_Å": {"Al1": "F51 1.67, F59 1.93, F38 1.97, F57 2.10, O92 1.83, O83 1.92"}, "bonds_that_tie_it_to_the_surface_Å": {"Al1": [1.83, 1.92, 1.93, 1.97, 2.1]}, "bader_charges_e": {"Al1": 2.63}, "gap_eV": {"r²SCAN+rVV10": 4.72, "HSE06-D3(BJ)": 5.81}, "band_edges_from_the_vacuum_eV": {"r²SCAN+rVV10": {"highest_filled": -8.17, "lowest_empty": -3.46}, "HSE06-D3(BJ)": {"highest_filled": -9.03, "lowest_empty": -3.23}}, "dipole_e_Å": -0.18, "positions_Å": "Al1 8.30 4.44 13.32; F38 10.25 4.76 13.24; F51 8.59 3.05 14.20; F57 8.59 6.01 14.68; F59 6.50 4.71 13.95; O83 7.48 3.70 11.75; O92 8.21 5.95 12.31"}, {"state": "the surface with 1 Br on its Al atom and 1 F fewer", "formula": "Al₃₆O₃₆BrF₃₅", "other_starts_relaxed_by_dft_lie_higher_by_eV": [0.15, 0.18, 0.24, 0.3, 0.53, 0.54, 0.54], "bonded_neighbours_Å": {"Al1": "O91 1.82, O82 1.93, F58 1.92, F55 1.96, F56 1.98, Br108 2.36"}, "bonds_that_tie_it_to_the_surface_Å": {"Al1": [1.82, 1.92, 1.93, 1.96, 1.98]}, "ligands'_bonds_to_metal_atoms_Å": ["Br: Br108–Al1 2.36"], "rise_from_its_starting_place_Å": 0.01, "bader_charges_e": {"Al1": 2.59, "Br108": -0.77}, "gap_eV": {"r²SCAN+rVV10": 4.67, "HSE06-D3(BJ)": 5.76}, "dipole_e_Å": -0.21}, {"state": "the surface with 2 Br on its Al atom and 2 F fewer", "formula": "Al₃₆O₃₆Br₂F₃₄", "other_starts_relaxed_by_dft_lie_higher_by_eV": [0.07, 0.07, 0.61, 0.65, 0.92, 0.92, 1.13], "bonded_neighbours_Å": {"Al1": "O90 1.82, O81 1.85, F38 1.91, F57 1.94, Br107 2.32, Br108 2.98"}, "bonds_that_tie_it_to_the_surface_Å": {"Al1": [1.82, 1.85, 1.91, 1.94]}, "ligands'_bonds_to_metal_atoms_Å": ["Br: Br107–Al1 2.32", "Br: Br108–Al1 2.98, Br108–Al3 2.30"], "rise_from_its_starting_place_Å": -0.07, "bader_charges_e": {"Al1": 2.56, "Br107": -0.77, "Br108": -0.78, "sum over the ligands": -1.55}, "gap_eV": {"r²SCAN+rVV10": 4.73, "HSE06-D3(BJ)": 5.53}, "band_edges_from_the_vacuum_eV": {"r²SCAN+rVV10": {"highest_filled": -8.21, "lowest_empty": -3.48}, "HSE06-D3(BJ)": {"highest_filled": -8.77, "lowest_empty": -3.24}}, "dipole_e_Å": -0.23, "positions_Å": "Al1 8.30 4.36 13.25; Al3 8.07 7.35 13.63; F38 10.19 4.61 13.08; F57 6.54 4.75 13.96; O81 7.48 3.69 11.73; O90 8.21 5.96 12.39; Br107 8.71 2.62 14.74; Br108 9.12 6.28 15.37"}, {"state": "HBr", "formula": "HBr", "bonded_neighbours_Å": {"H1": "Br2 1.42"}, "bader_charges_e": {"H1": 0.13, "Br2": -0.13}}, {"state": "HF", "formula": "HF", "bonded_neighbours_Å": {"H1": "F2 0.92"}, "bader_charges_e": {"H1": 0.72, "F2": -0.72}}, {"state": "the surface without its Al atom and 3 F", "formula": "Al₃₅O₃₆F₃₃", "other_starts_relaxed_by_dft_lie_higher_by_eV": [0.07, 0.2, 0.29, 0.48], "bonded_neighbours_Å": {"F53": "Al2 1.87, Al7 2.02, Al22 2.11", "F55": "Al20 1.65", "O79": "Al6 1.68, Al22 1.73", "F37": "Al30 1.81, Al2 2.04", "Al22": "O79 1.73, O78 1.76, O81 1.82, O70 1.88, F53 2.11", "Al2": "O77 1.79, O100 1.83, O98 1.85, F53 1.87, F37 2.04", "Al30": "O94 1.76, O83 1.76, F37 1.81, F41 1.97, F54 2.11", "Al7": "O77 1.74, O97 1.76, O70 1.77, O83 1.82, F53 2.02"}, "gap_eV": {"r²SCAN+rVV10": 4.29, "HSE06-D3(BJ)": 5.41}, "dipole_e_Å": -0.19, "positions_Å": "Al2 20.20 7.27 13.61; Al7 21.09 7.03 10.95; Al22 18.78 5.18 10.91; Al30 23.31 5.81 12.74; F37 21.96 6.26 13.87; F53 20.14 5.91 12.34; F55 18.23 4.63 14.16; O79 19.24 3.65 11.57"}, {"state": "AlFBr₂", "formula": "AlBr₂F", "bonded_neighbours_Å": {"Al1": "F2 1.63, Br4 2.22, Br3 2.22"}, "bader_charges_e": {"Al1": 2.44, "F2": -0.88, "Br3": -0.78, "Br4": -0.78}, "homo_lumo_gap_eV": {"r²SCAN+rVV10": 5.91, "HSE06-D3(BJ)": 6.46}, "positions_Å": "Al1 8.28 8.24 7.87; F2 8.94 8.61 6.42; Br3 7.07 6.40 8.06; Br4 8.64 9.60 9.58"}, {"state": "AlF₃", "formula": "AlF₃", "bonded_neighbours_Å": {"Al1": "F4 1.63, F3 1.63, F2 1.63"}, "bader_charges_e": {"Al1": 2.6, "F4": -0.87}}, {"state": "the surface without its Al atom and 3 F, with its other metal atoms free to change sites", "formula": "Al₃₅O₃₆F₃₃", "other_starts_relaxed_by_dft_lie_higher_by_eV": [0.17, 0.2, 0.35, 0.63, 0.95, 1.04], "bonded_neighbours_Å": {"Al34": "F50 1.65, O79 1.75, O88 1.78, O98 1.83", "F50": "Al34 1.65", "O88": "Al34 1.78, Al7 1.92, Al2 2.00, Al22 2.03", "O79": "Al34 1.75, Al6 1.76, Al22 1.91", "Al2": "O77 1.76, O98 1.86, O88 2.00, F54 1.80, F37 1.88", "F37": "Al30 1.85, Al2 1.88", "Al20": "F40 1.66, O81 1.78, O86 1.79, O98 1.84", "Al30": "O83 1.74, O94 1.74, F37 1.85, F41 1.93, F55 2.10"}, "gap_eV": {"r²SCAN+rVV10": 4.68, "HSE06-D3(BJ)": 5.76}, "dipole_e_Å": -0.18}, {"state": "(AlFBr₂)₂", "formula": "Al₂Br₄F₂", "bonded_neighbours_Å": {"Al1": "F6 1.81, F2 1.81, Br3 2.22, Br4 2.22", "Al5": "F2 1.81, F6 1.81, Br7 2.22, Br8 2.22"}, "bader_charges_e": {"Al1": 2.48, "Al5": 2.48, "F6": -0.91, "Br8": -0.78}}, {"state": "SiBr₄", "formula": "SiBr₄", "bonded_neighbours_Å": {"Si1": "Br4 2.19, Br3 2.19, Br5 2.19, Br2 2.19"}, "bader_charges_e": {"Si1": 2.72, "Br5": -0.68}}, {"state": "SiFBr₃", "formula": "SiBr₃F", "bonded_neighbours_Å": {"Si1": "F2 1.58, Br3 2.18, Br4 2.18, Br5 2.18"}, "bader_charges_e": {"Si1": 2.94, "F2": -0.86, "Br5": -0.69}}]}, "run_times": ["r²SCAN+rVV10 relaxation in our DFT code, with the learned potential PET-MAD choosing the steps, 33 runs (104 to 108 atoms): 36 to 246 s each on 16 vCPUs (AMD EPYC, AMD EPYC 9755, Intel Xeon, Intel Xeon 6975P-C).", "r²SCAN+rVV10 single point in our DFT code, with a search for lower electronic states, 33 runs (104 to 108 atoms): 45 to 406 s each on 16 vCPUs (AMD EPYC, AMD EPYC 9755, Intel Xeon, Intel Xeon 6975P-C).", "search for low forms with the learned potential PET-MAD and D3(BJ), 12 runs (104 to 108 atoms): 683 to 4,035 s each on 16 vCPUs (AMD EPYC, Intel Xeon).", "search for low forms with the learned potential PET-MAD and D3(BJ) (108 atoms): 3,454 s on 32 vCPUs (AMD EPYC).", "rev-vdW-DF2 single point in our DFT code, with a search for lower electronic states, 5 runs (104 to 108 atoms): 34 to 78 s each on 16 vCPUs (AMD EPYC, AMD EPYC 9755).", "RPBE single point in our DFT code, with a search for lower electronic states, 5 runs (104 to 108 atoms): 27 to 53 s each on 16 vCPUs (AMD EPYC, AMD EPYC 9755).", "HSE06-D3(BJ) single point in our DFT code, with a search for lower electronic states, 5 runs (104 to 108 atoms): 12 to 19 s each on one H100.", "ωB97M-V single point in our DFT code, with a search for lower electronic states, 5 runs (104 to 108 atoms): 27 to 35 s each on one H100.", "search for a molecule's low forms with the learned potential OrbMol-v2, 7 runs (2 to 7 atoms): 8 to 21 s each on 8 vCPUs (AMD EPYC, Intel Xeon).", "r²SCAN+rVV10 relaxation of a molecule in our DFT code, with the learned potential OrbMol-v2 choosing the steps, 7 runs (2 to 8 atoms): 12 to 32 s each on 16 vCPUs (AMD EPYC).", "r²SCAN+rVV10 single point of a molecule in our DFT code, with a search for lower electronic states, 6 runs (2 to 5 atoms): 29 to 55 s each on 8 vCPUs (AMD EPYC).", "rev-vdW-DF2 single point of a molecule in our DFT code, with a search for lower electronic states, 6 runs (2 to 5 atoms): 18 to 45 s each on 8 vCPUs (AMD EPYC).", "RPBE single point of a molecule in our DFT code, with a search for lower electronic states, 6 runs (2 to 5 atoms): 9 to 19 s each on 8 vCPUs (AMD EPYC).", "HSE06-D3(BJ) single point of a molecule in our DFT code, with a search for lower electronic states, 4 runs (2 to 4 atoms): 19 to 47 s each on 8 vCPUs (AMD EPYC).", "ωB97M-V single point of a molecule in our DFT code, with a search for lower electronic states, 4 runs (2 to 4 atoms): 59 to 135 s each on 8 vCPUs (AMD EPYC, Intel Xeon).", "r²SCAN+rVV10 single point of a molecule in our DFT code, with a search for lower electronic states (8 atoms): 63 s on 16 vCPUs (AMD EPYC).", "rev-vdW-DF2 single point of a molecule in our DFT code, with a search for lower electronic states (8 atoms): 29 s on 16 vCPUs (AMD EPYC).", "RPBE single point of a molecule in our DFT code, with a search for lower electronic states (8 atoms): 24 s on 16 vCPUs (AMD EPYC).", "HSE06-D3(BJ) single point of a molecule in our DFT code, with a search for lower electronic states, 3 runs (5 to 8 atoms): 8 to 11 s each on one H200.", "ωB97M-V single point of a molecule in our DFT code, with a search for lower electronic states, 2 runs (5 to 8 atoms): 14 to 17 s each on one H200.", "ωB97M-V single point of a molecule in our DFT code, with a search for lower electronic states (5 atoms): 17 s on one H100."]}